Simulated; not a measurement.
{"material": "amorphous GaLaO₃ on monolayer WSe₂", "family": "amorphous insulators on monolayer channels", "design": {"channel": "WSe2", "host": "Ga", "guest": "La", "share": 0.5, "nitrogen": 0}, "what": "one cell of amorphous GaLaO₃", "formula": "Ga21La21O63", "method": "Quenched from the melt with the learned potential PET-MAD, which also gave the vibrations, and relaxed with its cell in r²SCAN (our DFT code). The gap with vibrations is from one snapshot, so its difference from the gap at rest is noisy. A gap is at Γ. It passes over one filled level for every 20 anions, and up to as many empty ones that are spread over fewer than ten atoms. The optical permittivity is from r²SCAN in VASP.", "check_against_measurements": {"summary": "This method failed its check, against 20 barriers for holes by photoemission on MoS₂ and WS₂ of one or more layers. A change of insulator was 1.31 eV off (root mean square), where 0.5 was allowed and predicting no change gives 1.28. The values were 1.0 eV off, and the worst, one each of TiO₂ and ZnO, 2.5 eV. Three changes of channel on silica were 0.95 eV off, against 0.57. Six conduction edges by internal photoemission were from 0.4 eV too low to 1.4 eV too high. These figures are from before hydrogen was tethered to the anions in the melt. The channel's gap, which the barrier for electrons subtracts, is unchecked, as are the density, the permittivity and the bonds.", "properties": {}}, "caveats": ["By our own rule, a cell is partly crystallised if its cations' strongest Bragg peak is over half a perfect crystal's. Glassy ones have 0.15 to 0.4 of it, and some lie between.", "The hybrid's gaps of these glasses can miss those of real films by about 2 eV either way. Silica's is 9.9 eV against a measured 8.9 (Afanas'ev and Stesmans, 2000)."], "quench_ps": 13.8, "partly_crystallised": false, "density_g_cm3": 5.533, "optical_permittivity_zz": 3.665, "gap_ev": {"r2scan": 3.699, "hse06": 4.729, "dielectric_dependent_pbe0": 5.674, "dielectric_dependent_pbe0_with_vibrations": 5.434}, "cations": {"Ga": {"anions_around": 4.286, "median_bond_angstrom": 1.859}, "La": {"anions_around": 6.667, "median_bond_angstrom": 2.472}}, "largest_force_left_ev_angstrom": 0.114, "structure_from_learned_potential": {"lattice_angstrom": [[11.872, 0.0, 0.0], [0.0, 11.872, 0.0], [0.0, 0.0, 11.872]], "sites_fractional": [["O", 0.0566, 0.395, 0.0781], ["Ga", 0.4958, 0.4079, 0.9875], ["La", 0.1723, 0.0815, 0.3064], ["La", 0.5323, 0.8406, 0.221], ["Ga", 0.3991, 0.563, 0.1947], ["Ga", 0.0117, 0.7422, 0.0232], ["O", 0.0844, 0.8668, 0.9716], ["O", 0.2215, 0.4984, 0.7577], ["O", 0.5068, 0.2923, 0.366], ["O", 0.0566, 0.7104, 0.7066], ["O", 0.8442, 0.7776, 0.86], ["O", 0.7111, 0.3341, 0.0293], ["La", 0.2733, 0.1602, 0.9806], ["La", 0.4168, 0.6317, 0.7798], ["O", 0.9833, 0.6056, 0.9561], ["La", 0.5139, 0.231, 0.7753], ["Ga", 0.9351, 0.1708, 0.4842], ["La", 0.5338, 0.1179, 0.4455], ["Ga", 0.8386, 0.6299, 0.8989], ["Ga", 0.7474, 0.8991, 0.8889], ["O", 0.6044, 0.9952, 0.3144], ["O", 0.5143, 0.4778, 0.1275], ["O", 0.3338, 0.136, 0.4365], ["O", 0.4251, 0.5218, 0.3439], ["O", 0.7703, 0.6201, 0.0428], ["Ga", 0.8399, 0.2138, 0.2585], ["La", 0.1753, 0.8411, 0.7832], ["O", 0.3851, 0.7141, 0.173], ["O", 0.5965, 0.6268, 0.6286], ["La", 0.8886, 0.497, 0.4522], ["O", 0.798, 0.3639, 0.2712], ["O", 0.7157, 0.7819, 0.2458], ["La", 0.3146, 0.7594, 0.4533], ["O", 0.8506, 0.1636, 0.6123], ["O", 0.2574, 0.499, 0.1716], ["La", 0.3294, 0.3561, 0.3971], ["O", 0.6733, 0.8629, 0.0208], ["Ga", 0.44, 0.9404, 0.9138], ["La", 0.2014, 0.5376, 0.971], ["O", 0.2943, 0.9894, 0.8819], ["O", 0.986, 0.3143, 0.4654], ["O", 0.5791, 0.4078, 0.8505], ["O", 0.2097, 0.2783, 0.2688], ["La", 0.864, 0.4497, 0.0996], ["Ga", 0.2171, 0.341, 0.7553], ["O", 0.1883, 0.0457, 0.1156], ["O", 0.2857, 0.6784, 0.6337], ["O", 0.5027, 0.7616, 0.4152], ["O", 0.7636, 0.4082, 0.5904], ["Ga", 0.0858, 0.3514, 0.5771], ["La", 0.8641, 0.7994, 0.6489], ["O", 0.9945, 0.9806, 0.2705], ["O", 0.8166, 0.1377, 0.3918], ["O", 0.2201, 0.8811, 0.2999], ["La", 0.785, 0.9357, 0.3551], ["Ga", 0.7368, 0.2651, 0.6344], ["O", 0.2396, 0.3191, 0.5764], ["Ga", 0.7232, 0.5436, 0.66], ["La", 0.9265, 0.1301, 0.7878], ["O", 0.8441, 0.6185, 0.5994], ["O", 0.9638, 0.8627, 0.4798], ["O", 0.212, 0.9137, 0.576], ["Ga", 0.1485, 0.5972, 0.6567], ["O", 0.4684, 0.0314, 0.6288], ["O", 0.7335, 0.2416, 0.7937], ["O", 0.8997, 0.358, 0.9155], ["O", 0.0708, 0.0945, 0.4977], ["O", 0.0242, 0.4816, 0.2766], ["O", 0.7057, 0.9177, 0.7385], ["O", 0.0525, 0.1565, 0.9453], ["Ga", 0.5562, 0.9491, 0.7246], ["La", 0.2578, 0.8509, 0.0868], ["Ga", 0.1475, 0.5754, 0.2467], ["La", 0.2733, 0.1049, 0.6125], ["O", 0.5489, 0.0461, 0.8625], ["O", 0.1912, 0.3392, 0.914], ["O", 0.3877, 0.5059, 0.9308], ["O", 0.4362, 0.9415, 0.0671], ["O", 0.2729, 0.7145, 0.9003], ["O", 0.0704, 0.5041, 0.5605], ["O", 0.7685, 0.5236, 0.8121], ["O", 0.7007, 0.5766, 0.4072], ["O", 0.0081, 0.9636, 0.7056], ["Ga", 0.737, 0.3765, 0.8774], ["Ga", 0.6305, 0.6972, 0.4821], ["Ga", 0.7635, 0.7642, 0.102], ["La", 0.6076, 0.4409, 0.304], ["O", 0.8197, 0.0334, 0.9297], ["O", 0.991, 0.2129, 0.2194], ["O", 0.1156, 0.6888, 0.1363], ["O", 0.9117, 0.813, 0.1197], ["O", 0.1673, 0.6569, 0.3743], ["O", 0.4744, 0.8357, 0.8005], ["Ga", 0.0788, 0.3405, 0.2231], ["Ga", 0.0414, 0.3111, 0.9463], ["O", 0.7254, 0.821, 0.5], ["O", 0.0714, 0.2799, 0.7168], ["Ga", 0.0617, 0.9502, 0.5593], ["La", 0.6597, 0.139, 0.0225], ["La", 0.9739, 0.0271, 0.0803], ["La", 0.0412, 0.8026, 0.3037], ["O", 0.7886, 0.1094, 0.1566], ["O", 0.4685, 0.2501, 0.9896], ["O", 0.3208, 0.2232, 0.7708], ["O", 0.5946, 0.2297, 0.5963]]}, "structure_after_r2scan": {"lattice_angstrom": [[11.99, 0.679, -0.504], [0.679, 11.14, -0.2], [-0.504, -0.2, 12.174]], "sites_fractional": [["O", 0.0831, 0.4211, 0.1223], ["Ga", 0.5185, 0.3946, 0.0317], ["La", 0.1639, 0.0675, 0.3255], ["La", 0.5766, 0.7718, 0.2594], ["Ga", 0.4173, 0.5436, 0.2172], ["Ga", 0.0261, 0.7488, 0.9883], ["O", 0.1026, 0.8784, 0.9678], ["O", 0.2274, 0.4999, 0.7544], ["O", 0.4896, 0.2566, 0.3773], ["O", 0.0641, 0.7199, 0.6903], ["O", 0.8888, 0.7687, 0.8708], ["O", 0.6665, 0.3791, 0.9852], ["La", 0.2688, 0.1632, 0.9932], ["La", 0.4371, 0.6175, 0.7575], ["O", 0.0353, 0.5907, 0.9305], ["La", 0.519, 0.2527, 0.8049], ["Ga", 0.9192, 0.1756, 0.4962], ["La", 0.5252, 0.0592, 0.4572], ["Ga", 0.8813, 0.5957, 0.8989], ["Ga", 0.7834, 0.9056, 0.8891], ["O", 0.601, 0.978, 0.2735], ["O", 0.5514, 0.4747, 0.1653], ["O", 0.3275, 0.1087, 0.4448], ["O", 0.4194, 0.5209, 0.3677], ["O", 0.7936, 0.6299, 0.0218], ["Ga", 0.8178, 0.2164, 0.2586], ["La", 0.1722, 0.8507, 0.7888], ["O", 0.4027, 0.7059, 0.1995], ["O", 0.5631, 0.6563, 0.6108], ["La", 0.8612, 0.52, 0.4447], ["O", 0.7553, 0.3711, 0.2895], ["O", 0.7768, 0.766, 0.2367], ["La", 0.3292, 0.7241, 0.4349], ["O", 0.8387, 0.1605, 0.6123], ["O", 0.3096, 0.4657, 0.1391], ["La", 0.3131, 0.3457, 0.4151], ["O", 0.7038, 0.8884, 0.0107], ["Ga", 0.4289, 0.9323, 0.9015], ["La", 0.2477, 0.5466, 0.9511], ["O", 0.2854, 0.007, 0.8582], ["O", 0.9604, 0.3222, 0.4675], ["O", 0.5943, 0.4605, 0.7529], ["O", 0.1563, 0.2895, 0.3204], ["La", 0.7922, 0.4619, 0.1267], ["Ga", 0.2057, 0.3402, 0.7635], ["O", 0.1974, 0.0533, 0.133], ["O", 0.2945, 0.6327, 0.5979], ["O", 0.4959, 0.814, 0.4248], ["O", 0.7218, 0.4102, 0.5623], ["Ga", 0.0783, 0.3506, 0.5674], ["La", 0.8731, 0.8099, 0.6499], ["O", 0.9924, 0.9789, 0.2701], ["O", 0.8055, 0.1496, 0.3914], ["O", 0.2131, 0.8526, 0.306], ["La", 0.8018, 0.9444, 0.3465], ["Ga", 0.7112, 0.2658, 0.6342], ["O", 0.2316, 0.3086, 0.5778], ["Ga", 0.6875, 0.5468, 0.6598], ["La", 0.9372, 0.1537, 0.7914], ["O", 0.7812, 0.6464, 0.5874], ["O", 0.9668, 0.842, 0.4706], ["O", 0.2139, 0.8988, 0.5863], ["Ga", 0.1569, 0.5935, 0.6375], ["O", 0.4689, 0.0006, 0.6293], ["O", 0.7495, 0.2637, 0.787], ["O", 0.8909, 0.4133, 0.9498], ["O", 0.0589, 0.0877, 0.4975], ["O", 0.9409, 0.5114, 0.2758], ["O", 0.7137, 0.9037, 0.7482], ["O", 0.0513, 0.1891, 0.9651], ["Ga", 0.5619, 0.935, 0.7408], ["La", 0.2705, 0.848, 0.1026], ["Ga", 0.1736, 0.5362, 0.1851], ["La", 0.2837, 0.0893, 0.6261], ["O", 0.5343, 0.0428, 0.8661], ["O", 0.1782, 0.3525, 0.9188], ["O", 0.4334, 0.4627, 0.9118], ["O", 0.4307, 0.946, 0.0519], ["O", 0.306, 0.722, 0.8949], ["O", 0.0556, 0.5148, 0.5482], ["O", 0.7858, 0.5382, 0.7899], ["O", 0.6633, 0.6184, 0.386], ["O", 0.0059, 0.9706, 0.6943], ["Ga", 0.7278, 0.4122, 0.8569], ["Ga", 0.6334, 0.7341, 0.5044], ["Ga", 0.798, 0.7765, 0.0917], ["La", 0.5985, 0.4086, 0.3887], ["O", 0.8633, 0.0334, 0.9138], ["O", 0.94, 0.2558, 0.1892], ["O", 0.1482, 0.6815, 0.1084], ["O", 0.9422, 0.8174, 0.1005], ["O", 0.1803, 0.5898, 0.3272], ["O", 0.4872, 0.8178, 0.8033], ["Ga", 0.031, 0.3676, 0.2531], ["Ga", 0.0402, 0.3577, 0.9816], ["O", 0.7097, 0.8719, 0.4931], ["O", 0.0688, 0.2869, 0.7072], ["Ga", 0.0622, 0.9344, 0.5546], ["La", 0.5948, 0.0627, 0.0912], ["La", 0.9732, 0.0476, 0.0813], ["La", 0.0438, 0.7676, 0.2844], ["O", 0.7741, 0.0998, 0.1617], ["O", 0.4776, 0.2385, 0.0261], ["O", 0.3315, 0.2298, 0.7837], ["O", 0.5742, 0.2123, 0.6174]]}, "run_times": ["r²SCAN and HSE06 on the channel in our DFT code, 2 runs (3 to 12 atoms): 24 to 45 s each on 16 vCPUs (AMD EPYC, Intel Xeon).", "melt, quench and vibrations of the glass with PET-MAD, 6 runs (105 atoms): 1,977 to 2,139 s each on 4 vCPUs (AMD EPYC).", "r²SCAN relaxation of the glass in our DFT code, 6 runs (105 atoms): 121 to 1,697 s each on 16 vCPUs (AMD EPYC).", "levels of the glass in our DFT code, once with HSE06 and twice with dielectric-dependent PBE0, 6 runs (105 atoms): 342 to 593 s each on 16 vCPUs (AMD EPYC, Intel Xeon).", "melt and quench of the film with PET-MAD, 16 runs (137 atoms): 2,317 to 4,117 s each on 4 vCPUs (AMD EPYC).", "relaxation of the sheet on the film with PET-MAD and D3, 16 runs (173 atoms): 213 to 679 s each on 4 vCPUs (AMD EPYC, Intel Xeon).", "r²SCAN+rVV10 relaxation of the stack in our DFT code, 16 runs (173 atoms): 102 to 231 s each on 16 vCPUs (AMD EPYC, Intel Xeon)."]}